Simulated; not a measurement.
{"formula": "Cu4Au11Zn9", "space_group": "Cmmm", "property": "electric field gradients and quadrupole couplings", "method": {"name": "r²SCAN", "program": "dft", "known_error": "These runs use's own PAW data, which differ from the ground state's."}, "notes": ["The gradients are for atoms at rest. Vzz is the tensor's principal value of largest size. A coupling is the size of eQVzz/h, for the isotope's tabulated quadrupole moment Q (Stone, IAEA, INDC(NDS)-0833, 2021). A site's number counts its element's sites in the structure's order.", "Spin–orbit coupling is left out, which can move the gradients at and beside Au. In our tests it moved some heavy elements' by next to nothing, and Bi's in Bi₂Se₃ by over half."], "caution": "Some of these results are doubtful; see the notes after them.", "structure": {"cell": {"a": 13.777, "b": 17.965, "c": 2.961}, "sites": [["Cu", "8p", 0.1527, 0.0766, 0], ["Au", "2c", 0.5, 0, 0.5], ["Au", "4h", 0.2774, 0, 0.5], ["Au", "4j", 0, 0.1253, 0.5], ["Au", "4j", 0, 0.3082, 0.5], ["Au", "8q", 0.2312, 0.3282, 0.5], ["Zn", "2a", 0, 0, 0], ["Zn", "8p", 0.1175, 0.2211, 0], ["Zn", "8p", 0.1084, 0.4067, 0]], "relaxed_in": "r²SCAN", "starting_structure": "a calculated one from the Alexandria database"}, "values": {"sites": {"Cu": {"Vzz_1e21_V_per_m2": 1.84, "asymmetry": 0.98, "isotope": "63Cu", "quadrupole_coupling_size_MHz": 9.79, "highest_NQR_line_MHz": 5.62}, "Au1": {"Vzz_1e21_V_per_m2": 8.08, "asymmetry": 0.58, "Vzz_axis": "along b", "isotope": "197Au", "quadrupole_coupling_size_MHz": 107, "highest_NQR_line_MHz": 56.4}, "Au2": {"Vzz_1e21_V_per_m2": -5.2, "asymmetry": 0.59, "Vzz_axis": "along c (towards a neighbouring Au)", "isotope": "197Au", "quadrupole_coupling_size_MHz": 68.8, "highest_NQR_line_MHz": 36.4}, "Au3": {"Vzz_1e21_V_per_m2": -9.1, "asymmetry": 0.88, "Vzz_axis": "along c (towards a neighbouring Au)", "isotope": "197Au", "quadrupole_coupling_size_MHz": 120, "highest_NQR_line_MHz": 67.5}, "Au4": {"Vzz_1e21_V_per_m2": -8.58, "asymmetry": 0.08, "Vzz_axis": "along c (towards a neighbouring Au)", "isotope": "197Au", "quadrupole_coupling_size_MHz": 113, "highest_NQR_line_MHz": 56.8}, "Au5": {"Vzz_1e21_V_per_m2": 5.61, "asymmetry": 0.08, "Vzz_axis": "at 66° to its shortest bond (to Zn)", "isotope": "197Au", "quadrupole_coupling_size_MHz": 74.2, "highest_NQR_line_MHz": 37.1}, "Zn1": {"Vzz_1e21_V_per_m2": 5.17, "asymmetry": 0.78, "isotope": "67Zn", "quadrupole_coupling_size_MHz": 15.3, "highest_NQR_line_MHz": 4.18}, "Zn2": {"Vzz_1e21_V_per_m2": -2.16, "asymmetry": 0.66, "isotope": "67Zn", "quadrupole_coupling_size_MHz": 6.36, "highest_NQR_line_MHz": 1.78}, "Zn3": {"Vzz_1e21_V_per_m2": 1.13, "asymmetry": 0.44, "isotope": "67Zn", "quadrupole_coupling_size_MHz": 3.33, "highest_NQR_line_MHz": 0.964}}}, "ground_state": {"method": "r²SCAN", "program": "dft", "energy_above_hull_meV_per_atom": 30, "magnetic_order": "none"}, "notes_on_the_results": {"notes": ["At Au2, a coarser mesh of k-points changes the gradient by 20%.", "At Au5, a coarser mesh of k-points changes the gradient by 12%.", "By Löwdin's projections in the DFT code, Au1's d orbitals hold 9.78 electrons, and dxy + dx²−y² − (dxz + dyz)/2 − dz² is 0.00, with z along the axis of Vzz; Au3's d orbitals hold 9.77 electrons, and dxy + dx²−y² − (dxz + dyz)/2 − dz² is +0.01, with z along the axis of Vzz; Au4's d orbitals hold 9.78 electrons, and dxy + dx²−y² − (dxz + dyz)/2 − dz² is 0.00, with z along the axis of Vzz. These counts move charge from anions to cations, so they compare only between sites with like neighbours, and to about 0.03 electron. A positive imbalance makes Vzz more positive, but uneven p orbitals, which aren't counted, often outweigh it.", "The gradient at Au1, Au2, Au3, Au4 and Au5 is less sure than the known error says. Those of linear gold(I) were 11 to 38% too small, and those of square-planar gold(III) up to 1.9 mm/s off, most of all where the measured one is near zero.", "At Cu, Zn1, Zn2 and Zn3, a coarser mesh of k-points may change the gradient by up to a quarter, or by 0.04 × 10²¹ V/m² where it is small.", "Where the asymmetry is near 1, Vzz's sign and axis say little."]}, "run_times": {"this_property": ["r²SCAN single point with electric field gradients (24 atoms, 528 k-points): 1.8 min on 16 vCPUs (Intel Xeon).", "r²SCAN single point with electric field gradients on a coarser k-mesh as a check (24 atoms, 264 k-points): 4.1 min on 4 vCPUs (Intel Xeon).", "r²SCAN single point (24 atoms, 264 k-points): 22 s on 16 vCPUs (AMD EPYC).", "Together these used 50 vCPU-minutes."]}}